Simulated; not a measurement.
{"formula": "LaNi2ZnAl4", "space_group": "Immm", "property": "Bader charges", "method": {"name": "r²SCAN, with Bader's analysis of the density", "program": "our DFT code", "known_error": "In our tests on over 100 crystals, our DFT code's and VASP's mean charges of an element differed by 0.01 e in the median, and by about 0.3 e at most, in perchlorates, where our DFT code's match a calculation with all the electrons."}, "notes": ["A Bader charge is not an oxidation state: in a salt it's usually smaller, and in an alloy it also counts how the atoms share the space.", "Our own script averages the atoms' charges, and gives any maximum of the density on a bond between two like atoms of a non-metal or metalloid to those atoms.", "Electrons between the atoms, as in an electride, count as an atom's unless the density has a maximum there."], "structure": {"cell": {"a": 3.972, "b": 7.033, "c": 9.654}, "sites": [["La", "2a", 0, 0, 0], ["Ni", "4j", 0.5, 0, 0.2594], ["Zn", "2d", 0.5, 0, 0.5], ["Al", "8l", 0, 0.1875, 0.3395]], "relaxed_in": "r²SCAN", "starting_structure": "a calculated one, made by putting other elements into a structure from the Materials Project or the Crystallography Open Database and relaxing it with the learned potential PET-OMat"}, "values": {"mean_charges_e": {"La": 1.46, "Ni": -2.75, "Zn": -0.29, "Al": 1.09}, "mean_basin_volumes_Å3": {"La": 22.2, "Ni": 24.7, "Zn": 16.7, "Al": 11.7}}, "ground_state": {"method": "r²SCAN", "program": "our DFT code", "energy_above_hull_meV_per_atom": 34, "magnetic_order": "none"}, "run_times": {"this_property": ["Our DFT code, r²SCAN single point with Bader charges (8 atoms, 675 k-points): 47 s on 4 vCPUs (AMD EPYC)."]}}